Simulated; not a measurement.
{"formula": "MnS2", "space_group": "Pa-3", "property": "relaxed structure and ground state", "method": {"name": "r²SCAN+D4", "program": "dft", "in_general": "The crystal is relaxed with density functional theory in a plane-wave PAW code, using r²SCAN+D4, with spin. That is r²SCAN, a meta-GGA functional, with the D4 correction for dispersion forces. DFT starts from a learned potential's guess (PET-MAD or PET-OMat) where that lies near the starting structure, and from the starting structure too where the guess goes far. A few collinear magnetic orders are tried wherever a moment survives, and the relaxation keeps the starting symmetry unless such an order lowers it. All this is at 0 K, for perfectly ordered crystals, without zero-point energy, spin–orbit coupling or a Hubbard U. D4 adds an attraction between pairs of atoms, whose strength goes by their elements, their numbers of neighbours and their estimated charges, and a term for triples. For many elements the pairs' strength can change abruptly with the number of neighbours, which put steps of up to 40 meV per atom in the energies of their measured crystals as we scaled the cells. Such steps turned up with Be, Na, Mg, K, Ca, Cr, Mn, Fe, Co, Ni, Rb, Sr, Tc, Ru, Pd, In, Sn, Cs, Ba, Eu, Re, Os, Tl and Pb, though seldom with some of them. Smaller ones, of up to about 7 meV per atom, also turned up with some of the other elements, most often Mo and W."}, "notes": ["The dispersion term of r²SCAN+D4 can change abruptly with an atom's number of neighbours. As we scaled measured crystals' cells, this put steps of up to 36 meV per atom in the energies of some with Mn. We didn't check this crystal or its elements' references for such a step. One could make its cell and energy wrong."], "values": {"volume_Å3_per_atom": 18.22, "density_g_per_cm3": 3.62, "formation_energy_eV_per_atom": -0.76, "band_gap_eV": 1.01, "least_direct_gap_eV": 1.23, "magnetic_order": "antiferromagnetic", "net_spin_moment_μB_per_formula_unit": 0.0, "largest_atomic_spin_moment_μB": 4.25}, "structure": {"cell": {"a": 6.024}, "sites": [["Mn", "4a", 0, 0, 0], ["S", "8c", 0.4, 0.4, 0.4]], "relaxed_in": "r²SCAN+D4", "starting_structure": "a measured one from the Crystallography Open Database", "before_relaxation": {"space_group": "Pa-3", "cell": {"a": 6.097}, "sites": [["Mn", "4a", 0, 0, 0], ["S", "8c", 0.4012, 0.4012, 0.4012]]}}, "measured": ["The calculation began from the structure of COD 9008044 (Zeitschrift fur Kristallographie 89 182 1934)."], "notes_on_the_results": {"notes": ["Relaxed MnS₂: space group Pa-3, 12 atoms in the primitive cell, 18.22 Å³ per atom, 3.62 g/cm³", "Neighbours: Mn has 6 S at 2.56 Å [MnS₆ octahedron, angles 87 to 93°]. S has 1 S at 2.09 Å and 3 Mn at 2.56 Å.", "Formation energy: −0.760 eV per atom, from antiferromagnetic δ-Mn (space group Im-3m, not its usual form) and orthorhombic S₈ (space group Fddd).", "Magnetism: antiferromagnetic, with no net moment. Spins are opposed in 2/3 of the Mn–Mn pairs at 4.26 Å and in 1/3 at 6.02 Å. The moments within atomic spheres, whose radii are about 0.4 of each atom's shortest bond and so grow with it, are Mn ±4.25 μB.", "This is the lowest state found from seven collinear starts. On the structure relaxed from parallel spins, rougher runs with fewer k-points give the states these energies in meV per Mn, by the share of Mn–Mn pairs that are opposed: this order (2/3 at 4.30 Å and 1/3 at 6.08 Å), −114; 2/3 at 4.30 Å and none at 6.08 Å, −111; half at 4.30 Å and all at 6.08 Å, −98; half at 4.30 Å and 2/3 at 6.08 Å, −95; parallel, 0. With each relaxed and with the full k-points, this state lies 125 meV per Mn below parallel spins. The list leaves out further states, from −83 up.", "This order shifts atoms by up to 0.02 Å, which is averaged out in the structure above. Before that averaging, Mn has 6 S at 2.53 to 2.58 Å.", "Band gap (r²SCAN+D4): 1.01 eV, indirect. The least direct gap is 1.23 eV. That is in the zone of the magnetic cell, which is twice as large as the crystal's primitive cell and folds its bands."]}, "run_times": {"this_calculation": ["The learned potential PET-OMat, first guess at the structure, which DFT may not use (12 atoms): 10 s on 4 vCPUs (Intel Xeon).", "r²SCAN+D4 single point, 12 runs (spin-polarised): from 8 s (12 atoms, 54 k-points, light settings) to 90 s (24 atoms, 32 k-points, light settings) on 4 vCPUs, summing to 6.1 min.", "r²SCAN+D4 single point, 3 runs (spin-polarised): from 13 s (24 atoms, 32 k-points, light settings) to 59 s (24 atoms, 128 k-points) on 16 vCPUs, summing to 85 s.", "r²SCAN+D4 relaxation, 3 runs (spin-polarised): from 14 s (12 atoms, 5×5×5 k-mesh, 4 steps) to 83 s (24 atoms, 24 k-points, 6 steps) on 16 vCPUs, summing to 2.5 min.", "r²SCAN+D4 single point with band energies, 4 runs (24 atoms, 128 k-points, spin-polarised): from 36 s (bands at 10 k-points) to 73 s (bands at 51 k-points) on 16 vCPUs (AMD EPYC), summing to 3.9 min.", "Together these used 2.5 vCPU-hours."]}}